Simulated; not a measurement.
{"formula": "PuCl4", "space_group": "P2/c", "property": "refractive index and optical absorption", "method": {"name": "r²SCAN+rVV10 by independent particles, moved to HSE06's gap, without excitons, local fields, phonons or spin–orbit coupling", "program": "dft", "known_error": "We have no test on magnets, and in our tests on 54 other crystals with direct gaps over 1.2 eV, it missed the refractive index measured below the gap by 3% on average."}, "notes": ["Spin–orbit coupling, which is left out, splits a partly filled f shell, and may change the gap and this spectrum markedly.", "The onsets share the error of HSE06's gap. We have no test on such magnets, and in our tests on four magnetic dioxides of actinides HSE06 missed the measured gap by 0.3 eV on average.", "The remaining notes are on the crystal's structure and ground state.", "A partly filled 5f shell has several states in r²SCAN, and a calculation can end in one that is up to 0.1 eV per atom above the lowest, with another gap and another ranking of the magnetic orders.", "r²SCAN puts the filled 5f levels of plutonium too high and the empty ones too low, so the real gap may be much wider than r²SCAN's, as it was by 1.5 to 2 eV in our tests of three dioxides.", "r²SCAN+rVV10 can choose the wrong magnetic order, or give one to a crystal that really has none."], "caution": "Some of these results are doubtful; see the notes after them.", "structure": {"cell": {"a": 6.444, "b": 7.232, "c": 6.941, "beta": 112.61}, "sites": [["Pu", "2e", 0, 0.1575, 0.25], ["Cl", "4g", 0.2367, 0.1148, 0.0101], ["Cl", "4g", 0.2604, 0.382, 0.4928]], "relaxed_in": "r²SCAN+rVV10", "starting_structure": "a calculated one from the Alexandria database"}, "values": {"refractive_index_at_long_wavelengths": 1.91, "electronic_permittivity": 3.66, "refractive_index_at_589_nm": 2.03, "refractive_index_at_589_nm_by_polarisation": {"at 9° from a": 1.89, "along b": 2.05, "nearly perpendicular to the ab plane": 2.13}, "birefringence_at_long_wavelengths": 0.173, "birefringence_at_589_nm": 0.244, "abbe_number": null, "onset_of_direct_absorption_at_1_per_μm_eV": 2.55, "onset_above_band_gap_eV": 0.19, "onset_of_direct_absorption_at_10_per_μm_eV": 2.76, "direct_absorption_at_589_nm_per_μm": 0, "efficiency_of_an_ideal_solar_cell_0.5_μm_thick_by_direct_absorption_percent": 11.2}, "ground_state": {"method": "r²SCAN+rVV10", "program": "dft", "energy_above_hull_meV_per_atom": 79, "magnetic_order": "ferromagnetic", "kind_of_order_is_decided_in_this_method": false}, "notes_on_the_results": {"notes": ["Every transition is moved up by 1.46 eV, which makes the least direct gap 2.44 eV, as in HSE06. The band gap in HSE06 is 2.36 eV, and without phonons nothing is absorbed between the two.", "The transition across r²SCAN+rVV10's least direct gap, at Γ, is forbidden or nearly so: its Kane energy 2|p|²/m is under 0.01 eV. No transition at that point up to 3.0 eV higher has a mean Kane energy of 1 eV.", "Some polarisation reaches 1 per μm at 2.49 eV, and at 2.58 eV all of them do, a spread of 0.09 eV. The first polarisation lies along b and the last at 25° from a, 90° apart.", "Up to 9 eV, the mean ε₂, smoothed by 0.1 eV, has 6 peaks, of which the lowest in energy and the most prominent are 1.2 at 2.8 eV, 1.4 at 3.9 eV, 3.2 at 6.4 eV and 2.4 at 7.4 eV.", "The mean index rises by 0.2509 from 656 to 486 nm, for an Abbe number of 4.1, which doesn't count, since the crystal absorbs at or near those wavelengths.", "Sunlight (AM1.5G) offers 8.1 mA/cm² above the band gap of 2.36 eV, of which a film 500 nm thick on a mirror, with no reflection at its front, absorbs 5.9 by direct transitions. With only the radiative loss of a perfect absorber with that gap, a film's efficiency would be 11.2%. That is as uncertain as the absorption near the edge.", "The shift exceeds the gap that it corrects, so the strength of the absorption near the edge is uncertain. Where that absorption is strong, the index is uncertain too, even at long wavelengths. In a magnet one shift for all transitions is crude, and those within an ion's own shell, which colour many such crystals, are missing. Local fields would lower the index and the absorption most for light polarised perpendicular to its chains. With Pu, spin–orbit coupling could lower the edge by anything from almost nothing to about 1.2 eV, and no value from this spectrum is corrected for that. If p, d or f levels of Pu form a band edge, spin–orbit coupling mixes them, which can brighten a weak or forbidden transition, though not one that parity forbids, and can shrink the spread between polarisations. r²SCAN+rVV10 misplaces the f levels of Pu, so the transitions from or to them are unreliable.", "The remaining notes are on the crystal's structure and ground state.", "The crystal lies 79 meV per atom above another structure of this formula, one built by analogy with a form of ThCl₄, in space group C2/c.", "The ground state's moments on plutonium are the spins alone, without the orbital moments that spin–orbit coupling brings. The real moments on plutonium, and their order, may be quite different, or they may vanish.", "The magnetic order is undecided, since the lowest states are too close to rank with confidence.", "The gap depends on the order: in r²SCAN+rVV10 and on the same k-points, another state, with opposed spins and no net moment, has a gap that is 0.05 eV wider."]}, "run_times": {"this_property": ["HSE06 single point with band energies, 2 runs (10 atoms, 24 k-points, bands at 4 k-points, spin-polarised): 3.0 to 3.9 min each on 16 vCPUs (Intel Xeon).", "PBEsol+U single point, 2 runs (10 atoms, 8 k-points, spin-polarised): 17 to 37 s each on 4 vCPUs (Intel Xeon).", "PBEsol+U search for the lowest filling of the orbitals (10 atoms, 8 k-points, spin-polarised, light settings): 88 s on 4 vCPUs (Intel Xeon).", "r²SCAN+rVV10 single point with independent-particle optics, 2 runs (10 atoms, 144 k-points, spin-polarised): 84 s (1 k-point for the optics, 41 empty bands) and 4.0 min (77 empty bands, k·p interpolation between the k-points) on 16 vCPUs (Intel Xeon).", "Together these used 3.4 vCPU-hours."]}}